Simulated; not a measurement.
{"formula": "BaCuO2", "space_group": "Cmcm", "property": "infrared spectrum", "method": {"name": "PBEsol+U (U = 7 eV on Cu), from the harmonic vibrations at Γ and the Born charges", "program": "dft", "known_error": "In our tests of r²SCAN on 200 measured infrared and Raman lines of 41 crystals, half of the frequencies were within 1.6% and nine in ten within 7%, soft ones worst, but no intensity was compared with a measurement; none of those tests was in PBEsol+U."}, "notes": ["By symmetry, the optical modes are 4Ag + 4B1g + 4B3g, seen in Raman spectra alone; and 3B1u + 3B2u + 3B3u, seen in infrared spectra alone.", "The magnetic order has less symmetry than the atoms, and the modes are averaged over its domains, so any splitting that it causes is left out.", "The lines are at their harmonic, transverse frequencies. Stability away from Γ wasn't calculated. Only some are described one by one, mostly the strongest. Intensities are areas, averaged over directions and for a mole of the formula as it's written. A relative one has the largest as 100, and is null where symmetry forbids the line. Brackets give the direction of the field that is absorbed. Only the main shares of the kinetic energy are given. A line with no motion named may still stretch bonds.", "The remaining notes are on the crystal's structure and ground state.", "r²SCAN can choose the wrong magnetic order, or give one to a crystal that really has none."], "caution": "The crystal's structure or ground state is in some doubt; see the notes after the results.", "values": {"infrared_active_lines": 9, "strongest_line_cm-1": 421, "its_intensity_km_per_mol": 654, "total_intensity_km_per_mol": 2233, "highest_polar_longitudinal_frequency_cm-1": 608, "lines": [{"frequency_cm-1": 65, "symmetry": "B1g", "relative_intensity": null, "raman_active": true, "kinetic_energy": "Ba 62%, Cu 21%, O 16%"}, {"frequency_cm-1": 112, "symmetry": "B1u (∥ c)", "relative_intensity": 10, "raman_active": false, "kinetic_energy": "Cu 45%, Ba 40%, O 15%"}, {"frequency_cm-1": 125, "symmetry": "B3u (∥ a)", "relative_intensity": 23, "raman_active": false, "kinetic_energy": "Cu 41%, Ba 38%, O 21%"}, {"frequency_cm-1": 152, "symmetry": "B3u (∥ a)", "relative_intensity": 9, "raman_active": false, "kinetic_energy": "O 85%"}, {"frequency_cm-1": 157, "symmetry": "B2u (∥ b)", "relative_intensity": 18, "raman_active": false, "kinetic_energy": "Cu 42%, Ba 41%, O 17%"}, {"frequency_cm-1": 260, "symmetry": "B1u (∥ c)", "relative_intensity": 41, "raman_active": false, "kinetic_energy": "O 91%"}, {"frequency_cm-1": 278, "symmetry": "B3u (∥ a)", "relative_intensity": 29, "raman_active": false, "kinetic_energy": "O 81%, Cu 18%"}, {"frequency_cm-1": 421, "symmetry": "B1u (∥ c)", "relative_intensity": 100, "raman_active": false, "kinetic_energy": "O 80%, Cu 20%", "motion": "stretches Cu–O"}, {"frequency_cm-1": 478, "symmetry": "B2u (∥ b)", "relative_intensity": 78, "raman_active": false, "kinetic_energy": "O 89%", "motion": "stretches Cu–O"}, {"frequency_cm-1": 549, "symmetry": "B2u (∥ b)", "relative_intensity": 34, "raman_active": false, "kinetic_energy": "O 80%, Cu 20%", "motion": "stretches Cu–O"}], "all_absorbing_lines_cm-1": [112, 125, 152, 157, 260, 278, 421, 478, 549], "their_relative_intensities": [10, 23, 9, 18, 41, 29, 100, 78, 34]}, "structure": {"cell": {"a": 3.963, "b": 16.542, "c": 4.019}, "sites": [["Ba", "4c", 0, 0.1643, 0.25], ["Cu", "4c", 0, 0.4391, 0.25], ["O", "4c", 0, 0.3249, 0.25], ["O", "4c", 0, 0.5524, 0.25]], "relaxed_in": "r²SCAN", "starting_structure": "a calculated one from the Materials Project"}, "ground_state": {"method": "r²SCAN", "program": "dft", "energy_above_hull_meV_per_atom": 0, "magnetic_order": "antiferromagnetic"}, "notes_on_the_results": {"notes": ["Perturbation theory here doesn't take r²SCAN with spin, so the crystal was relaxed again in PBEsol+U, with a U of 7 eV on Cu. These results are for that crystal, and the structure that is given is the one from which it began. The new cell is 1.9% smaller, and its gap on the k-mesh is 1.18 eV.", "The Born charges, as means over directions and each element's atoms, are 2.80 for Ba, 1.57 for Cu and −2.18 for O.", "The remaining notes are on the crystal's structure and ground state.", "Without a U, the gap in r²SCAN of a compound with moments on an open d shell can be several times too narrow."]}, "run_times": {"this_property": ["PBEsol+U single point, 4 runs (16 atoms, spin-polarised): from 10 s (25 k-points, light settings) to 25 s (40 k-points) on 4 vCPUs (Intel Xeon), summing to 71 s.", "PBEsol+U single point (16 atoms, 150 k-points, spin-polarised): 21 s on 16 vCPUs (AMD EPYC).", "PBEsol+U search for the lowest filling of the orbitals, 2 runs (16 atoms, 10 k-points, spin-polarised, light settings): 9 to 11 s each on 4 vCPUs (Intel Xeon).", "PBEsol+U relaxation (16 atoms, 40 k-points, spin-polarised, 8 steps): 64 s on 16 vCPUs (AMD EPYC).", "PBEsol+U single point with band energies, 3 runs (16 atoms, 150 k-points, spin-polarised): from 13 s (bands at 21 k-points) to 33 s (bands at 98 k-points) on 16 vCPUs, summing to 74 s.", "PBEsol+U DFPT Γ-point phonons, permittivity and Born charges with their ground state (16 atoms, 80 k-points, spin-polarised): 72 min on 16 vCPUs (Intel Xeon).", "Together these used 20 vCPU-hours."]}}